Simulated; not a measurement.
{"formula": "LiPdRhO4", "space_group": "Imma", "property": "Bader charges", "method": {"name": "r²SCAN, with Bader's analysis of the density", "program": "our DFT code", "known_error": "In our tests on over 100 crystals, our DFT code's and VASP's mean charges of an element differed by 0.01 e in the median, and by about 0.3 e at most, in perchlorates, where our DFT code's match a calculation with all the electrons."}, "notes": ["A Bader charge is not an oxidation state: in a salt it's usually smaller, and in an alloy it also counts how the atoms share the space.", "Our own script averages the atoms' charges, and gives any maximum of the density on a bond between two like atoms of a non-metal or metalloid to those atoms."], "caution": "The crystal's structure or ground state is in some doubt; see the notes after the results.", "structure": {"cell": {"a": 6.021, "b": 6.042, "c": 8.512}, "sites": [["Li", "4e", 0, 0.25, 0.6185], ["Pd", "4c", 0.25, 0.25, 0.25], ["Rh", "4a", 0, 0, 0], ["O", "8h", 0, 0.0258, 0.2388], ["O", "8i", 0.2258, 0.25, 0.0143]], "relaxed_in": "r²SCAN", "starting_structure": "a calculated one from the Alexandria database"}, "values": {"mean_charges_e": {"Li": 0.91, "Pd": 1.44, "Rh": 1.4, "O": -0.94}, "mean_basin_volumes_Å3": {"Li": 3.4, "Pd": 11.1, "Rh": 11.8, "O": 12.8}}, "ground_state": {"method": "r²SCAN", "program": "our DFT code", "energy_above_hull_meV_per_atom": 14, "magnetic_order": "none"}, "notes_on_the_results": {"notes": ["The remaining notes are on the crystal's structure and ground state.", "In r²SCAN, a gap as narrow as this crystal's is often half the real one, or less."]}, "run_times": {"this_property": ["Our DFT code, r²SCAN single point with Bader charges (14 atoms, 6×6×6 k-mesh): 30 s on 4 vCPUs (Intel Xeon)."]}}